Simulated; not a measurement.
{"material": "amorphous Al₅₆B₂₂Y₂₂ oxide", "family": "silicate glasses and oxynitrides", "design": {"base": "Al", "second": "Y", "second_percent": 22, "third": "B", "third_percent": 22, "fourth": null, "fourth_percent": 0, "nitrogen": 0}, "nominal_atomic_percent": {"Al": 22.4, "B": 8.8, "O": 60.0, "Y": 8.8}, "method": "One cell of this glass, which learned potentials quenched from the melt and DFT then relaxed. One cell's values scatter about the glass's. Springs kept the hot anions from pairing. So fast a quench leaves more disorder than a real glass has, and the composition may really crystallise or unmix. VASP then calculated the cells in r²SCAN+rVV10 at one k-point, without spin. A learned potential proposes how the ions follow a strain or a field, and directions in which it slides are pinned. That can leave one cell's modulus a fifth too high. The moduli are Voigt's averages, an upper bound. Neighbours are counted within 1.32 times the cation's usual distance to its three nearest anions, and their means are over the cations. The mean bond length averages each kind of bond's median. The formation energy is from the elements' crystals and molecules, with no correction. The electrons' responses are plain r²SCAN's. The spectrum is of independent electrons on a finer mesh, with the empty bands raised by HSE06's shift. Tauc's line is fitted where α is 30,000 to 200,000 per cm, and no gap is given where it ends well below the cells' lowest transitions. The index is at 633 nm, from ε∞ in a finite field, with that spectrum's dispersion.", "check_against_measurements": {"summary": "Against measurements on dense films and bulk glasses of oxides and oxynitrides, this method's mean error, and its root-mean-square error in a change, were: density 1% low and 5% (45 cases); Young's modulus 18% low and 21% (29 cases); index 1% high and 3% (34 cases); dielectric constant κ 3% low and 37% (76 cases); Tauc gap 13% low and 23% (31 cases, and 1 with no value). Over amorphous materials of all sorts, they were 1% high and 2% for 50 bond lengths, and 1% high and 13% for 53 coordination numbers. No formation energy or thermal conductivity was compared.", "properties": {"density": {"bar": "met", "least_change_taken_as_resolved": "12%"}, "Young's modulus": {"bar": "missed, with an error in a change of 21% (23% among films), against a bar of 11% and 64% for predicting no change", "least_change_taken_as_resolved": "26%"}, "refractive index": {"bar": "missed, with an error in a change of 4.1% among films, against a bar of 3.5% and 19% for predicting no change", "least_change_taken_as_resolved": "7%"}, "dielectric constant κ": {"bar": "missed, with an error in a change of 37% (45% among films), against a bar of 15% and 90% for predicting no change", "least_change_taken_as_resolved": "57%"}, "Tauc gap": {"bar": "missed, with an error in a change of 23%, against a bar of 9% and 39% for predicting no change", "least_change_taken_as_resolved": "26%"}, "mean bond length": {"bar": "missed, with an error in a change of 2.7% among films, against a bar of 2% and 22% for predicting no change", "least_change_taken_as_resolved": "4%"}, "mean coordination number": {"bar": "missed, with an error in a change of 13% (15% among films), against a bar of 10% and 69% for predicting no change", "least_change_taken_as_resolved": "17%"}}}, "atoms_in_the_cell": {"Al": 23, "B": 8, "O": 60, "Y": 9}, "density_g_per_cm3": 3.59, "youngs_modulus_gpa": 110.481, "mean_coordination": 4.675, "mean_bond_length_angstrom": 1.909, "formation_energy_ev_per_atom": -3.231, "static_dielectric_constant": 10.743, "refractive_index": 1.738, "tauc_gap_ev": 5.934, "bulk_modulus_gpa": 88.437, "shear_modulus_gpa": 42.763, "electronic_dielectric_constant": 2.967, "hse06_gap_between_levels_at_gamma_ev": 5.401, "failures": [], "structure_from_the_learned_potential": {"cubic_cell_side_angstrom": 10.462, "positions_angstrom": {"Al": [[0.614, 6.376, 5.057], [0.122, 6.618, 8.019], [4.985, 8.178, 4.888], [1.548, 0.72, 2.371], [3.227, 5.725, 6.373], [6.51, 5.678, 1.29], [8.691, 0.011, 7.129], [3.926, 2.68, 6.917], [5.369, 5.194, 8.361], [6.373, 2.384, 5.079], [3.16, 2.295, 4.27], [3.385, 9.724, 0.122], [4.508, 7.98, 7.668], [1.255, 4.762, 9.992], [0.424, 3.321, 3.079], [3.826, 4.202, 0.605], [2.185, 1.789, 9.509], [9.031, 1.271, 1.199], [5.883, 0.443, 1.091], [2.754, 7.245, 9.594], [9.152, 6.505, 0.785], [6.018, 0.123, 6.771], [0.48, 9.25, 6.693]], "B": [[9.945, 1.742, 8.683], [4.828, 4.272, 3.15], [2.034, 10.438, 4.804], [0.622, 6.368, 2.616], [4.756, 1.085, 9.076], [4.022, 10.139, 3.033], [7.595, 4.068, 6.972], [6.415, 2.879, 1.083]], "O": [[9.299, 1.628, 7.481], [0.267, 0.502, 1.241], [0.793, 2.188, 8.536], [2.583, 8.247, 0.686], [1.057, 7.504, 9.177], [3.293, 0.491, 4.268], [1.943, 2.422, 2.946], [10.064, 5.062, 0.08], [0.972, 0.13, 3.949], [2.31, 3.287, 10.454], [8.425, 10.436, 2.361], [0.555, 7.49, 6.463], [4.054, 8.615, 9.242], [3.721, 1.888, 8.518], [7.218, 3.976, 1.078], [7.104, 1.688, 0.862], [8.063, 6.288, 2.216], [4.144, 6.699, 5.255], [5.314, 0.138, 2.725], [6.704, 4.068, 8.05], [5.491, 7.1, 1.589], [6.692, 8.121, 4.497], [7.57, 6.052, 10.255], [7.396, 0.879, 5.856], [0.874, 5.0, 8.267], [6.455, 9.41, 0.466], [8.892, 4.201, 7.317], [9.457, 9.624, 5.715], [10.115, 3.013, 4.646], [4.896, 9.176, 6.403], [4.006, 8.788, 3.536], [3.743, 4.725, 2.374], [4.519, 0.68, 10.375], [7.113, 3.929, 5.704], [1.932, 9.963, 6.048], [5.096, 1.678, 6.099], [0.322, 5.03, 2.797], [3.073, 10.394, 1.927], [5.065, 2.884, 1.138], [8.88, 6.979, 8.016], [7.347, 9.373, 7.453], [1.41, 6.968, 3.591], [5.828, 0.73, 8.421], [5.048, 5.004, 10.06], [4.645, 3.239, 4.078], [2.054, 0.107, 9.814], [0.194, 7.109, 1.596], [9.553, 2.636, 2.199], [9.35, 6.058, 4.929], [7.355, 2.38, 3.675], [5.871, 6.85, 7.869], [3.212, 6.768, 7.823], [9.27, 1.82, 9.87], [4.172, 4.41, 7.193], [10.111, 9.751, 8.185], [2.634, 5.723, 0.142], [8.841, 8.233, 0.343], [2.509, 2.572, 5.889], [1.699, 5.162, 5.694], [6.008, 4.899, 3.039]], "Y": [[0.474, 3.462, 6.613], [8.228, 7.613, 6.012], [7.241, 8.082, 9.324], [3.451, 7.003, 2.298], [7.248, 8.502, 2.293], [8.976, 0.976, 4.169], [8.218, 4.437, 3.6], [8.371, 4.093, 9.579], [0.334, 9.128, 10.404]]}}, "structure_relaxed_by_dft": {"cubic_cell_side_angstrom": 10.45, "positions_angstrom": {"Al": [[0.61, 6.382, 5.054], [0.124, 6.601, 8.022], [4.978, 8.173, 4.883], [1.555, 0.723, 2.349], [3.219, 5.715, 6.361], [6.514, 5.676, 1.3], [8.669, 0.012, 7.113], [3.913, 2.672, 6.91], [5.362, 5.178, 8.351], [6.347, 2.376, 5.054], [3.157, 2.292, 4.267], [3.4, 9.704, 0.117], [4.502, 7.961, 7.654], [1.253, 4.745, 9.991], [0.435, 3.33, 3.063], [3.818, 4.19, 0.616], [2.178, 1.774, 9.512], [9.029, 1.278, 1.186], [5.875, 0.462, 1.103], [2.758, 7.228, 9.584], [9.14, 6.497, 0.777], [6.001, 0.129, 6.767], [0.469, 9.229, 6.706]], "B": [[9.935, 1.715, 8.658], [4.83, 4.27, 3.154], [2.019, 10.416, 4.793], [0.618, 6.378, 2.607], [4.76, 1.108, 9.068], [4.017, 10.139, 3.04], [7.586, 4.057, 6.956], [6.42, 2.881, 1.103]], "O": [[9.294, 1.627, 7.445], [0.277, 0.52, 1.219], [0.791, 2.184, 8.537], [2.593, 8.228, 0.684], [1.063, 7.501, 9.164], [3.284, 0.489, 4.26], [1.947, 2.418, 2.941], [10.05, 5.055, 0.082], [0.965, 0.119, 3.92], [2.306, 3.273, 0.008], [8.428, 10.428, 2.35], [0.561, 7.473, 6.472], [4.073, 8.596, 9.233], [3.708, 1.899, 8.513], [7.221, 3.982, 1.092], [7.11, 1.692, 0.865], [8.068, 6.286, 2.218], [4.133, 6.694, 5.246], [5.309, 0.165, 2.74], [6.697, 4.055, 8.042], [5.489, 7.092, 1.586], [6.684, 8.116, 4.495], [7.561, 6.041, 10.244], [7.375, 0.871, 5.836], [0.887, 4.987, 8.265], [6.432, 9.409, 0.481], [8.887, 4.204, 7.303], [9.443, 9.602, 5.711], [10.103, 3.013, 4.626], [4.882, 9.166, 6.399], [4.007, 8.782, 3.532], [3.738, 4.721, 2.38], [4.519, 0.687, 10.362], [7.097, 3.914, 5.691], [1.913, 9.942, 6.038], [5.076, 1.668, 6.086], [0.336, 5.035, 2.794], [3.075, 10.379, 1.915], [5.066, 2.881, 1.162], [8.872, 6.968, 8.024], [7.32, 9.369, 7.454], [1.397, 6.99, 3.59], [5.842, 0.784, 8.408], [5.037, 4.978, 10.047], [4.65, 3.226, 4.077], [2.065, 0.086, 9.789], [0.202, 7.111, 1.573], [9.557, 2.648, 2.177], [9.335, 6.06, 4.927], [7.344, 2.378, 3.653], [5.871, 6.827, 7.839], [3.212, 6.747, 7.82], [9.237, 1.798, 9.841], [4.167, 4.403, 7.18], [10.085, 9.758, 8.188], [2.629, 5.708, 0.144], [8.821, 8.226, 0.346], [2.499, 2.564, 5.88], [1.694, 5.158, 5.677], [6.008, 4.904, 3.045]], "Y": [[0.466, 3.456, 6.603], [8.189, 7.585, 6.03], [7.218, 8.076, 9.326], [3.448, 6.998, 2.302], [7.247, 8.498, 2.3], [8.973, 0.977, 4.168], [8.222, 4.427, 3.596], [8.362, 4.076, 9.568], [0.336, 9.108, 10.412]]}}, "run_times": ["melt and quench on the learned potential PET-MAD-S 1.6, 6 runs (100 atoms): 3,457 to 5,034 s each on 4 vCPUs (Intel Xeon).", "r²SCAN+rVV10 relaxation in VASP, 6 runs (100 atoms): 209 to 569 s each on 16 vCPUs (AMD EPYC, Intel Xeon).", "r²SCAN response to a field in VASP, 4 runs (100 atoms): 578 to 1,322 s each on 16 vCPUs (AMD EPYC, Intel Xeon).", "r²SCAN+rVV10 force constants in VASP, 4 runs (100 atoms): 313 to 445 s each on 16 vCPUs (AMD EPYC, Intel Xeon).", "r²SCAN+rVV10 elastic constants in VASP, 5 runs (100 atoms): 629 to 952 s each on 16 vCPUs (AMD EPYC, Intel Xeon).", "HSE06 levels in VASP, 4 runs (100 atoms): 170 to 250 s each on 16 vCPUs (AMD EPYC).", "r²SCAN optical spectrum in VASP, 4 runs (100 atoms): 518 to 638 s each on 16 vCPUs (AMD EPYC).", "r²SCAN+rVV10 elastic constants in VASP, with no result: 555 s on 16 vCPUs (AMD EPYC)."]}